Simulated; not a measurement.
{"formula": "Ca3MoN4", "space_group": "Pmn2_1", "property": "band gap", "method": {"name": "HSE06, without phonons or spin–orbit coupling, but for the values that name the coupling", "program": "dft", "known_error": "In our tests on 150 semiconductors to which it gave 1 to 4 eV, HSE06 missed the measured gap by 0.3 eV on average, and was up to about 1 eV too narrow in ionic ones."}, "notes": ["Coordinates of k are in the reciprocal axes of the conventional cell."], "structure": {"cell": {"a": 7.644, "b": 6.61, "c": 5.173}, "sites": [["Ca", "2a", 0, 0.1512, 0], ["Ca", "4b", 0.2436, 0.3276, 0.5], ["Mo", "2a", 0, 0.8241, 0.4552], ["N", "2a", 0, 0.1041, 0.5291], ["N", "2a", 0, 0.8205, 0.1031], ["N", "4b", 0.2113, 0.6876, 0.5335]], "relaxed_in": "r²SCAN", "starting_structure": "a calculated one from the Open Quantum Materials Database"}, "values": {"band_gap_eV": 3.73, "gap_type": "direct", "valence_top_at": "zone-boundary point k = (0, 0.5, 0)", "conduction_bottom_at": "zone-boundary point k = (0, 0.5, 0)", "least_direct_gap_eV": 3.73, "band_gap_with_spin_orbit_eV": 3.72}, "ground_state": {"method": "r²SCAN", "program": "dft", "energy_above_hull_meV_per_atom": 0, "band_gap_eV": 3.0, "magnetic_order": "none"}, "notes_on_the_results": {"notes": ["The gap with spin–orbit coupling is HSE06's, less the 0.01 eV that the coupling takes from the gap in r²SCAN on this structure."]}, "run_times": {"this_property": ["HSE06 single point with band energies (16 atoms, 54 k-points, bands at 6 k-points): 35 s on 16 vCPUs (AMD EPYC).", "r²SCAN+SOC single point with band energies (16 atoms, 54 k-points, with a search for the band edges over many further k-points): 66 s on 16 vCPUs (AMD EPYC).", "Together these used 27 vCPU-minutes.", "Of these, the runs added for a study of the band edges with spin–orbit coupling (methods run: r²SCAN+SOC) used 18 vCPU-minutes.", "A calculation may also rest on runs that weren't added for it."]}}